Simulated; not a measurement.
{"formula": "Sr6(BP4O16)(PO4)", "space_group": "I-4c2", "property": "orbital make-up of the electronic states", "method": {"name": "r²SCAN, with Löwdin's projections of the states", "program": "our DFT code", "known_error": "In our tests on 61 crystals, our DFT code and VASP agreed within 0.05 eV on a centre and 1 point on a share nine times in ten, but another choice of orbitals often changes a share by 10 to 60% of itself, and typically moves a centre by 0.1 eV, or by 0.3 for an early metal's d and 0.7 for a metal's p."}, "notes": ["Our DFT code projects the states on free atoms' orbitals, made orthogonal by Löwdin's method, and our own script averages over energy, so counts and shares are approximate.", "A shell's centre is the mean energy of the middle 80% of its filled states, over all its element's atoms, and its marks are the means around their 10% and 90% points. Its count includes its share of the bonds, so a formally empty shell has one too.", "What a shell has below the lowest energy that is counted, as in the 2s bands of N, O and F, is left out, so its count can be short.", "Energies are from the valence-band top, and states are counted down to −12 eV. A shell may have gaps between its marks, so its centre is a mean and needn't be a level. Weight in a distant band can pull a mark far out, and the centre too.", "The shares of the highest filled and the lowest empty state are means over any states that are degenerate with them. Those within 0.3 eV can differ, since a flatter band nearby can outweigh that state.", "The empty d shell of Sr is projected on for the shares, and not for the counts.", "The d shell of Sr is wide enough to take in part of the neighbours' states, so its weight in the filled states can be too high.", "The remaining notes are on the crystal's structure and ground state.", "The gap in r²SCAN is typically 20 to 30% too narrow, by our tests."], "caution": "Some of these results are doubtful; see the notes after them.", "structure": {"cell": {"a": 9.775, "c": 19.066}, "sites": [["Sr", "8e", 0.2209, 0.2209, 0.25], ["Sr", "16i", 0.0067, 0.3002, 0.0852], ["B", "4b", 0, 0, 0], ["P", "4c", 0, 0.5, 0.25], ["P", "16i", 0.0231, 0.2051, 0.9014], ["O", "16i", 0.0113, 0.3352, 0.4436], ["O", "16i", 0.0295, 0.3705, 0.7059], ["O", "16i", 0.0783, 0.0987, 0.9594], ["O", "16i", 0.0975, 0.1427, 0.3637], ["O", "16i", 0.1495, 0.2285, 0.8571]], "relaxed_in": "r²SCAN", "starting_structure": "a measured one from the Crystallography Open Database"}, "values": {"filled_shells": {"B 2p": {"electrons_per_atom": 1.1, "centre_eV": -7.13, "lower_mark_eV": -8.6, "upper_mark_eV": -3.4}, "P 3p": {"electrons_per_atom": 1.1, "centre_eV": -4.61, "lower_mark_eV": -7.1, "upper_mark_eV": -2.5}, "O 2p": {"electrons_per_atom": 5.1, "centre_eV": -2.5, "lower_mark_eV": -5.9, "upper_mark_eV": -0.4}}, "shares_within_0.3_eV_of_the_valence_band_top_percent": {"O 2p": 96, "Sr 4d": 2, "the rest": 1}, "shares_within_0.3_eV_of_the_conduction_band_bottom_percent": {"Sr 4d": 21, "O 2p": 2, "the rest": 77}, "shares_of_the_highest_filled_state_percent": {"O 2p": 97, "Sr 4d": 2, "the rest": 1}, "shares_of_the_lowest_empty_state_percent": {"Sr 4d": 18, "O 2p": 1, "the rest": 81}}, "ground_state": {"method": "r²SCAN", "program": "our DFT code", "energy_above_hull_meV_per_atom": 7, "magnetic_order": "none"}, "notes_on_the_results": {"notes": ["The rest of the states lies in shells that aren't named, such as most elements' outer s, or in no orbital, as between the atoms. At the conduction-band bottom it is so large that the named shells are a poor description. Most metals' empty p shells aren't projected on, so their neighbours' counts and shares take in part of that weight."]}, "run_times": {"this_property": ["Our DFT code, r²SCAN single point with density of states, 2 runs (64 atoms, 3×3×3 k-mesh, 7×7×7 k-mesh for the density of states): 4.4 to 4.5 min each on 16 vCPUs (AMD EPYC).", "Of these, the runs added for the analysis of the shells (methods run: r²SCAN) used 70 vCPU-minutes.", "Of these, the runs added for the analysis of the band edges (methods run: r²SCAN) used 71 vCPU-minutes.", "A calculation may also rest on runs that weren't added for it."]}}